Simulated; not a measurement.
{"formula": "Ga(NH3)F3", "space_group": "Aem2", "property": "one free layer's structure and bands, and the energy to peel it off the crystal", "method": {"name": "r²SCAN+rVV10", "program": "dft", "known_error": "In our tests its exfoliation energies lay within the wide scatter of measurements for three crystals and 35% under the one measurement for a fourth, the gaps of 11 monolayers were on average a fifth narrower than tunnelling spectra give on a substrate (which itself narrows them), and the ionisation energies of three dichalcogenides were within 0.15 eV of the usual values on a substrate, so that with the narrow gaps their affinities came out 0.4 to 0.6 eV too large, while wide-gap BN's ionisation energy was 1.5 eV too small."}, "notes": ["Energies are for each Å² that the layer has in the crystal.", "The layers touch through hydrogen atoms and may be held by hydrogen bonds, which hold none of the crystals in our tests.", "A layer's two faces differ, and the crystal's layers all point one way, so the free layer's energy includes that of the field across it, which the crystal lacks.", "The layer is polar, so its ionisation energies and affinities are for its lower face and then its upper one, by the heights in its structure.", "The layer's values leave out spin–orbit coupling.", "The shortest contact between the crystal's layers is H–F.", "The layer was relaxed with about 14 Å of vacuum between its images, keeping its symmetry, and wasn't tested for distortions or unstable vibrations.", "The space group and the ground state are the bulk crystal's, as are the sizes of the errors in the later notes, though their warnings about the method hold for the layer too.", "The remaining notes are on the crystal's structure and ground state.", "The gap in r²SCAN+rVV10 is typically 20 to 30% too narrow, by our tests."], "caution": "Some of these results are doubtful; see the notes after them.", "values": {"exfoliation_energy_meV_per_Å2": null, "exfoliation_energy_without_relaxing_the_layer_meV_per_Å2": 216.3, "layer_band_gap_eV": null, "layer_spacing_in_the_crystal_Å": 4.78, "shortest_contact_between_layers_Å": 1.86}, "structure": {"free_layer": {"layer_group_in_its_standard_setting": "pma2", "cell": {"a": 4.607, "b": 5.798, "gamma": 90.0}, "columns": ["element", "x", "y", "height_Å"], "atoms": [["Ga", 0.2436, 0.25, -0.527], ["Ga", 0.7564, 0.75, -0.527], ["N", 0.4383, 0.25, 1.324], ["N", 0.5617, 0.75, 1.324], ["H", 0.3414, 0.75, 1.212], ["H", 0.6586, 0.25, 1.212], ["H", 0.3581, 0.1094, 1.787], ["H", 0.3581, 0.3906, 1.787], ["H", 0.6419, 0.6094, 1.787], ["H", 0.6419, 0.8906, 1.787], ["F", 0.0092, 0.75, -1.787], ["F", 0.9908, 0.25, -1.787], ["F", 0.5, 0.0, -0.917], ["F", 0.5, 0.5, -0.917], ["F", 0.0, 0.0, 0.569], ["F", 0.0, 0.5, 0.569]], "relaxed_in": "r²SCAN+rVV10"}, "bulk_crystal": {"cell": {"a": 5.416, "b": 5.428, "c": 9.566}, "sites": [["Ga", "4c", 0.2514, 0.25, 0], ["N", "4c", 0.2022, 0.25, 0.2038], ["H", "4c", 0.0198, 0.25, 0.2319], ["H", "8d", 0.2813, 0.0981, 0.2481], ["F", "4a", 0, 0, 0.4765], ["F", "4b", 0.5, 0, 0.0175], ["F", "4c", 0.2951, 0.25, 0.8087]], "relaxed_in": "r²SCAN+rVV10", "starting_structure": "a measured one from the Crystallography Open Database"}}, "ground_state": {"method": "r²SCAN+rVV10", "program": "dft", "energy_above_hull_meV_per_atom": 0, "magnetic_order": "none"}, "notes_on_the_results": {"notes": ["The state of the free layer is in doubt, since its cell was still changing at our limit on its steps. So the relaxed layer's figures are unreliable, and none is given as a value. Its structure is given as its runs left it.", "The layer changes its shape when it's freed, with atoms moving by up to 1.1 Å.", "Where the edges lie is less sure than the gap, since other valleys may come close.", "The layer's gap in HSE06 isn't given, since that is set up only for a layer with a gap of its own whose two faces' vacuum levels differ by under 0.5 eV.", "The free layer's field may be why its gap is narrower than the crystal's. Its two edges would then lie towards opposite faces, and light might be only weakly absorbed between them. Neither was calculated."]}, "run_times": {"this_property": ["r²SCAN+rVV10 single point, 8 runs (16 atoms): from 10 s (20 k-points, cell with vacuum) to 24 s (150 k-points) on 4 vCPUs (AMD EPYC), summing to 2.4 min.", "r²SCAN+rVV10 relaxation in a fixed cell, 12 runs (16 atoms): from 6 s to 16 s (both of those: 25 k-points, cell with vacuum, 9 steps) on 16 vCPUs (AMD EPYC), summing to 2.4 min.", "r²SCAN+rVV10 single point with band energies (16 atoms, 20 k-points, bands at 47 k-points, cell with vacuum): 12 s on 16 vCPUs (AMD EPYC).", "r²SCAN+rVV10 single point with band energies (16 atoms, 20 k-points, bands at 5 k-points, cell with vacuum): 13 s on 4 vCPUs (AMD EPYC).", "Together these used 51 vCPU-minutes."]}}